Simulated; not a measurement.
{"material": "amorphous SiO₂/largely crystalline HfO₂ with an oxide layer of 75% V and 25% Ge", "family": "dipole layers between amorphous silica and largely crystalline hafnia", "design": {"dopant": "Ge", "codopant": "V", "share": 75}, "added_cations_1e14_per_cm2": {"Ge": 1.81, "V": 5.44}, "method": "Learned potentials made this structure. NEP89 quenched the two films, and PET-MAD relaxed them, and then, with every mass set to 25 u, melted the middle of the stack at 5000 K, held it at 3200 K for 4.5 ps, cooled it to 1400 K in 9 ps and then to 100 K, and relaxed it. r²SCAN at 500 eV (PAW, Γ point, dipole correction) then relaxed it for up to 12 steps, towards 0.12 eV/Å. Atoms tagged 0 stayed where the potentials put them, and those tagged 2 moved as one body. The undoped stacks' and crystalline oxides' values were calculated beforehand in the DFT code, with the same PAW files. A threshold shift is the vacuum step of a blank, which is the same stack with a layer of HfO₂, less this stack's.", "check_against_measurements": "This method missed its check: for six elements, differences between mean shifts were 0.32 V off, where 0.25 was allowed and predicting no change gives 0.44. That supports a large change's direction, and not its size. The other quantities are unchecked. No measured shift was compared for Ge. No measured shift was compared for V.", "limits": "There is no silicon channel, gate metal or fixed charge, and the layer was put at the interface by hand. The potentials have no explicit long-range electrostatics. PET-MAD's energies favour large dipoles more than r²SCAN's do, so it probably exaggerates differences between layers. The slab's free faces can set its gap. The melt's height is fixed by an assumed volume for each oxide, which the added thickness mostly repeats.", "note": "This is one small glass. Its step scatters from glass to glass by 0.6 to 1.2 V, depending on the layer, so only the mean of many is a prediction. A state's shares are as the DFT code divides it among the atoms, and another division would give other shares.", "zero_of_the_shifts": "The blank only adds HfO₂ to HfO₂, which should shift nothing, yet its vacuum step lies 0.26 ± 0.05 V from that of the stack with no layer, for an unknown cause. So the zero of these shifts is unsure by about that much, and those from the blank were mostly more negative than the measured ones.", "threshold_shift_of_all_cells_V": {"mean": -0.283, "standard_error": 0.065, "cells": 126, "mean_from_the_stack_with_no_layer": -0.012}, "r2SCAN": {"vacuum_step_hafnia_less_silica_eV": -1.72, "slab_gap_eV": 2.048, "highest_filled_state_shares": {"O": 0.95, "Si": 0.0, "Hf": 0.05, "V": 0.0, "Ge": 0.0}, "lowest_empty_state_shares": {"O": 0.24, "Si": 0.0, "Hf": 0.03, "V": 0.73, "Ge": 0.0}, "threshold_shift_V": -0.176, "largest_force_left_eV_per_angstrom": 0.108, "dopants": {"Ge": {"effective_coordination_number": 3.99, "oxygen_bond_angstrom": 1.756, "share_of_its_oxygens_on_Si": 0.25, "share_of_its_oxygens_on_Hf": 0.62}, "V": {"effective_coordination_number": 3.91, "oxygen_bond_angstrom": 1.731, "share_of_its_oxygens_on_Si": 0.16, "share_of_its_oxygens_on_Hf": 0.68}}, "Si_O_Si_bridges": 44, "oxygens_on_one_Si": 8, "O_O_bonds": 0}, "structure_from_the_learned_potentials": {"cell_angstrom": [10.5, 10.5, 30.0], "elements": "O O O O Si Si O Si Si Si Si O O Si O O O O Si O O O Si O O O Si Si O Si Si Si Si O O O O Si O O O Si O Si O O O O Si O O O O O O Si Si O Si O O O O O Si O O O O Si O O Hf O O O O O O O O O O O O O O Hf O Hf O Hf O O Hf O O O O O Hf Hf O Hf O O O O O Hf O Hf Hf Hf O Hf O Hf O Hf O O O O O O Hf Hf Hf O Hf O O O Hf Hf Hf O O O O Hf Hf O O V O V O V V Ge O O O O O O O O O O O O V V O O O O Ge", "tags": "111001101011111101001001001001000101011101111011100000110100111010100101112111121122211222112212121121212222222112221212121211122212112121121112111111111111111111111111111", "positions_angstrom": [[1.152, 3.196, 10.571], [8.038, 6.096, 13.27], [9.617, 7.864, 14.534], [1.158, 9.436, 7.351], [10.282, 9.322, 8.157], [6.684, 5.602, 12.513], [3.324, 2.069, 11.404], [3.871, 9.848, 6.665], [2.892, 6.09, 11.738], [7.702, 5.45, 6.616], [3.019, 10.038, 9.738], [5.39, 6.196, 13.268], [1.439, 5.824, 11.052], [5.291, 9.839, 14.802], [5.066, 8.75, 13.619], [0.867, 0.706, 11.686], [6.388, 6.367, 6.417], [2.091, 9.014, 10.587], [8.786, 3.986, 9.01], [4.925, 8.612, 6.495], [10.166, 4.772, 9.304], [4.45, 1.598, 8.986], [5.206, 7.167, 7.178], [9.272, 10.434, 14.038], [5.641, 7.363, 8.743], [8.546, 9.056, 5.577], [4.33, 7.328, 13.782], [4.771, 2.083, 7.473], [7.656, 3.997, 5.882], [1.142, 4.688, 9.926], [1.164, 9.407, 5.739], [3.706, 4.853, 8.073], [9.131, 0.048, 5.98], [4.94, 4.851, 9.155], [3.899, 6.18, 7.138], [8.15, 3.378, 10.36], [9.299, 10.493, 7.61], [7.278, 2.754, 11.571], [5.956, 2.012, 11.056], [2.782, 9.225, 17.058], [9.624, 7.906, 7.696], [0.666, 9.666, 11.08], [10.491, 8.851, 12.286], [7.946, 0.851, 13.806], [4.32, 10.315, 10.691], [0.422, 7.996, 5.331], [2.041, 0.864, 9.533], [6.565, 6.072, 10.948], [5.341, 6.256, 9.905], [3.931, 3.467, 7.241], [6.352, 2.299, 7.341], [4.395, 0.877, 6.43], [0.125, 0.099, 5.274], [2.744, 9.601, 5.48], [5.565, 9.244, 16.319], [1.809, 1.771, 10.863], [9.46, 7.758, 6.061], [1.271, 1.02, 16.114], [7.792, 2.586, 6.687], [8.871, 6.288, 5.841], [2.95, 7.183, 12.92], [8.062, 1.556, 12.343], [1.253, 9.385, 14.54], [8.246, 1.367, 5.698], [4.577, 1.421, 10.582], [8.867, 2.793, 7.899], [3.969, 6.649, 10.659], [2.251, 5.004, 8.772], [7.91, 5.144, 8.222], [10.301, 9.164, 13.862], [3.472, 9.816, 8.253], [10.254, 9.508, 9.754], [9.531, 1.046, 20.655], [0.336, 9.716, 18.005], [1.431, 9.654, 24.724], [9.083, 6.772, 16.861], [7.982, 2.146, 14.791], [8.432, 6.147, 21.073], [6.19, 3.278, 17.397], [6.673, 6.155, 24.726], [0.906, 0.468, 20.185], [3.105, 6.356, 21.161], [1.745, 7.903, 22.907], [9.489, 9.658, 24.674], [9.485, 6.162, 24.681], [10.468, 3.448, 14.276], [3.144, 0.805, 19.171], [5.526, 0.906, 24.295], [4.276, 4.413, 22.714], [8.118, 6.159, 23.205], [5.478, 8.272, 18.654], [4.665, 7.914, 20.549], [4.276, 0.906, 22.709], [7.001, 4.408, 22.911], [4.248, 7.614, 17.189], [7.0, 0.907, 22.91], [2.51, 4.917, 19.302], [4.232, 6.166, 24.672], [5.481, 6.029, 20.485], [0.818, 8.034, 20.049], [5.53, 4.407, 24.298], [4.681, 0.685, 20.546], [7.0, 7.907, 22.913], [4.27, 4.536, 20.549], [1.749, 0.906, 22.907], [9.528, 0.907, 22.72], [9.487, 2.657, 24.675], [6.674, 9.657, 24.727], [1.746, 4.409, 22.901], [2.864, 9.655, 23.191], [4.232, 9.658, 24.664], [9.816, 0.569, 17.129], [1.591, 3.134, 16.14], [0.283, 0.905, 24.302], [9.527, 4.409, 22.722], [5.525, 7.906, 24.299], [8.775, 1.247, 18.78], [0.284, 4.406, 24.302], [8.212, 8.404, 18.92], [0.281, 7.904, 24.305], [8.739, 9.732, 21.096], [1.43, 6.152, 24.725], [8.195, 10.187, 16.605], [1.43, 2.659, 24.718], [2.367, 4.872, 15.026], [6.172, 0.735, 18.961], [7.075, 2.62, 18.988], [2.866, 6.157, 23.193], [8.116, 9.657, 23.203], [4.233, 2.658, 24.663], [9.535, 4.504, 20.561], [6.674, 2.657, 24.722], [9.861, 2.592, 16.62], [2.988, 2.693, 20.984], [8.118, 2.657, 23.201], [9.316, 7.884, 20.423], [2.865, 2.658, 23.189], [3.871, 0.162, 14.928], [8.247, 2.713, 20.976], [9.528, 7.904, 22.721], [3.058, 7.604, 18.979], [1.999, 9.451, 19.062], [6.922, 9.576, 18.013], [4.275, 7.905, 22.711], [5.72, 9.577, 20.938], [9.574, 5.354, 17.554], [0.314, 2.805, 20.653], [3.366, 4.006, 14.043], [6.522, 0.197, 14.174], [1.729, 6.278, 20.007], [8.401, 6.66, 14.943], [4.819, 4.102, 16.691], [3.188, 9.536, 20.941], [0.68, 5.704, 21.182], [10.257, 5.944, 19.066], [4.734, 5.678, 17.434], [3.894, 7.202, 15.306], [8.415, 4.834, 15.654], [2.633, 2.535, 14.319], [1.317, 2.528, 18.309], [3.348, 3.223, 17.026], [0.474, 4.838, 16.812], [6.809, 3.976, 12.528], [3.329, 4.64, 12.373], [9.159, 3.325, 15.226], [1.773, 2.02, 19.795], [8.56, 4.167, 18.71], [5.473, 2.906, 20.225], [4.918, 4.027, 14.913], [7.033, 7.314, 15.344], [2.341, 10.207, 15.644]]}, "structure_after_r2SCAN": {"cell_angstrom": [10.5, 10.5, 30.0], "elements": "O O O O Si Si O Si Si Si Si O O Si O O O O Si O O O Si O O O Si Si O Si Si Si Si O O O O Si O O O Si O Si O O O O Si O O O O O O Si Si O Si O O O O O Si O O O O Si O O Hf O O O O O O O O O O O O O O Hf O Hf O Hf O O Hf O O O O O Hf Hf O Hf O O O O O Hf O Hf Hf Hf O Hf O Hf O Hf O O O O O O Hf Hf Hf O Hf O O O Hf Hf Hf O O O O Hf Hf O O V O V O V V Ge O O O O O O O O O O O O V V O O O O Ge", "tags": "111001101011111101001001001001000101011101111011100000110100111010100101112111121122211222112212121121212222222112221212121211122212112121121112111111111111111111111111111", "positions_angstrom": [[1.168, 3.258, 10.604], [7.983, 6.225, 13.349], [9.537, 8.063, 14.547], [1.158, 9.436, 7.351], [10.282, 9.322, 8.157], [6.641, 5.74, 12.563], [3.328, 2.125, 11.405], [3.871, 9.848, 6.665], [2.883, 6.213, 11.753], [7.702, 5.45, 6.616], [3.021, 10.08, 9.734], [5.356, 6.366, 13.322], [1.443, 5.892, 11.053], [5.29, 10.047, 14.82], [5.097, 8.939, 13.645], [0.867, 0.772, 11.674], [6.388, 6.367, 6.417], [2.084, 9.07, 10.595], [8.786, 3.986, 9.01], [4.925, 8.612, 6.495], [10.166, 4.771, 9.313], [4.45, 1.598, 8.986], [5.206, 7.167, 7.178], [9.274, 10.623, 14.056], [5.641, 7.363, 8.743], [8.546, 9.056, 5.577], [4.318, 7.53, 13.816], [4.771, 2.083, 7.473], [7.656, 3.997, 5.882], [1.146, 4.737, 9.936], [1.164, 9.407, 5.739], [3.706, 4.853, 8.073], [9.131, 0.048, 5.98], [4.914, 4.881, 9.195], [3.899, 6.18, 7.138], [8.113, 3.453, 10.371], [9.299, 10.493, 7.61], [7.226, 2.883, 11.592], [5.94, 2.081, 11.08], [2.785, 9.532, 17.117], [9.624, 7.906, 7.696], [0.661, 9.727, 11.086], [10.503, 8.965, 12.339], [7.96, 1.056, 13.875], [4.312, 10.362, 10.705], [0.422, 7.996, 5.331], [2.052, 0.915, 9.527], [6.53, 6.185, 10.992], [5.318, 6.299, 9.923], [3.931, 3.467, 7.241], [6.352, 2.299, 7.341], [4.395, 0.877, 6.43], [0.125, 0.099, 5.274], [2.744, 9.601, 5.48], [5.58, 9.509, 16.356], [1.817, 1.827, 10.857], [9.46, 7.758, 6.061], [1.308, 1.303, 16.155], [7.792, 2.586, 6.687], [8.871, 6.288, 5.841], [2.953, 7.326, 12.928], [8.042, 1.751, 12.415], [1.192, 9.576, 14.653], [8.246, 1.367, 5.698], [4.579, 1.464, 10.586], [8.867, 2.793, 7.899], [3.95, 6.74, 10.658], [2.251, 5.004, 8.772], [7.91, 5.144, 8.222], [10.28, 9.341, 13.898], [3.472, 9.816, 8.253], [10.254, 9.526, 9.76], [9.611, 1.434, 20.723], [0.357, 10.11, 18.142], [1.517, 10.06, 24.801], [9.117, 7.048, 16.89], [8.105, 2.333, 14.884], [8.514, 6.542, 21.146], [6.269, 3.626, 17.471], [6.759, 6.562, 24.804], [0.994, 0.853, 20.3], [3.164, 6.743, 21.242], [1.831, 8.31, 22.984], [9.574, 10.065, 24.752], [9.571, 6.569, 24.759], [10.536, 3.769, 14.363], [3.213, 1.189, 19.232], [5.612, 1.312, 24.373], [4.362, 4.82, 22.791], [8.204, 6.566, 23.282], [5.5, 8.6, 18.707], [4.717, 8.302, 20.619], [4.361, 1.313, 22.786], [7.087, 4.814, 22.988], [4.268, 7.924, 17.238], [7.086, 1.314, 22.988], [2.566, 5.302, 19.387], [4.317, 6.572, 24.749], [5.539, 6.425, 20.554], [0.877, 8.417, 20.132], [5.616, 4.814, 24.376], [4.74, 1.094, 20.609], [7.086, 8.314, 22.991], [4.342, 4.935, 20.618], [1.835, 1.312, 22.984], [9.614, 1.314, 22.798], [9.573, 3.064, 24.753], [6.76, 10.064, 24.804], [1.832, 4.816, 22.978], [2.949, 10.062, 23.268], [4.318, 10.065, 24.741], [9.832, 0.891, 17.188], [1.663, 3.421, 16.2], [0.369, 1.312, 24.379], [9.613, 4.816, 22.799], [5.611, 8.313, 24.377], [8.844, 1.619, 18.855], [0.37, 4.813, 24.38], [8.241, 8.77, 19.004], [0.367, 8.311, 24.382], [8.815, 10.131, 21.168], [1.516, 6.559, 24.802], [8.214, 10.495, 16.693], [1.516, 3.066, 24.795], [2.431, 5.11, 15.048], [6.226, 1.112, 19.022], [7.146, 2.985, 19.07], [2.952, 6.564, 23.271], [8.202, 10.064, 23.28], [4.319, 3.065, 24.74], [9.606, 4.891, 20.642], [6.76, 3.064, 24.8], [9.939, 2.917, 16.703], [3.077, 3.067, 21.053], [8.204, 3.064, 23.279], [9.371, 8.28, 20.494], [2.951, 3.065, 23.266], [3.849, 0.34, 14.904], [8.332, 3.108, 21.054], [9.614, 8.311, 22.798], [3.098, 7.968, 19.062], [2.053, 9.827, 19.133], [6.924, 9.91, 18.089], [4.361, 8.312, 22.788], [5.774, 9.972, 20.983], [9.668, 5.678, 17.635], [0.402, 3.206, 20.715], [3.435, 4.217, 14.092], [6.522, 0.435, 14.244], [1.784, 6.665, 20.085], [8.352, 6.851, 15.006], [4.882, 4.413, 16.76], [3.251, 9.928, 21.008], [0.742, 6.122, 21.28], [10.36, 6.298, 19.125], [4.774, 5.991, 17.498], [3.877, 7.488, 15.351], [8.429, 5.07, 15.744], [2.705, 2.753, 14.425], [1.381, 2.845, 18.362], [3.411, 3.536, 17.097], [0.549, 5.15, 16.861], [6.732, 4.108, 12.537], [3.344, 4.772, 12.402], [9.218, 3.593, 15.296], [1.845, 2.4, 19.867], [8.647, 4.522, 18.783], [5.559, 3.3, 20.319], [4.98, 4.28, 14.99], [6.974, 7.477, 15.428], [2.326, 10.453, 15.668]]}, "run_times": ["melt and quench of 2 cells with the learned potential PET-MAD, 64 runs (171 atoms): 2,425 to 5,981 s each on 4 vCPUs (AMD EPYC, Intel Xeon).", "r²SCAN relaxation, 128 runs (171 atoms): 120 to 1,253 s each on 16 vCPUs (AMD EPYC, Intel Xeon).", "HSE06 single point, 4 runs (171 atoms): 640 to 1,909 s each on 16 vCPUs (AMD EPYC, Intel Xeon)."]}